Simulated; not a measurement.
{"formula": "NaBiW2O8", "space_group": "I-4", "property": "refractive index and optical absorption", "method": {"name": "r²SCAN by independent particles, moved to HSE06's gap, without excitons, local fields, phonons or spin–orbit coupling", "program": "dft", "known_error": "In our tests on 54 crystals with direct gaps over 1.2 eV, it missed the refractive index measured below the gap by 3% on average, while Abbe numbers were about a quarter too high, and absorption near the edge was often only half the measured."}, "notes": ["The onsets share the error of HSE06's gap. In our tests on 35 oxides of early transition metals to which it gave over 4 eV, HSE06's gap was always wider than the measured one, mostly an edge of absorption, by 1.0 eV on average.", "Coordinates of k are in the reciprocal axes of the conventional cell.", "The remaining notes are on the crystal's structure and ground state.", "With spin–orbit coupling a gap in r²SCAN is usually too narrow, so it needn't be nearer the real one than the gap without."], "caution": "Some of these results are doubtful; see the notes after them.", "values": {"refractive_index_at_long_wavelengths": 2.15, "electronic_permittivity": 4.61, "refractive_index_at_589_nm": 2.21, "refractive_index_at_589_nm_by_polarisation": {"across c": 2.24, "along c": 2.16}, "birefringence_at_long_wavelengths": 0.067, "birefringence_at_589_nm": 0.08, "abbe_number": 25, "onset_of_direct_absorption_at_1_per_μm_eV": 4.74, "onset_above_band_gap_eV": 0.52, "onset_of_direct_absorption_at_10_per_μm_eV": 4.74, "direct_absorption_at_589_nm_per_μm": 0, "efficiency_of_an_ideal_solar_cell_0.5_μm_thick_by_direct_absorption_percent": 0.0}, "structure": {"cell": {"a": 5.277, "c": 11.406}, "sites": [["Na", "2a", 0, 0, 0], ["Bi", "2c", 0, 0.5, 0.25], ["W", "2b", 0, 0, 0.5], ["W", "2d", 0, 0.5, 0.75], ["O", "8g", 0.1497, 0.238, 0.4123], ["O", "8g", 0.1572, 0.7395, 0.834]], "relaxed_in": "r²SCAN", "starting_structure": "a calculated one from the Materials Project"}, "ground_state": {"method": "r²SCAN", "program": "dft", "energy_above_hull_meV_per_atom": 0, "magnetic_order": "none"}, "notes_on_the_results": {"notes": ["Every transition is moved up by 0.84 eV, which makes the least direct gap 4.74 eV, as in HSE06. The band gap in HSE06 is 4.22 eV, and without phonons nothing is absorbed between the two.", "The transition across r²SCAN's least direct gap, at the zone-boundary point k = (0.5, 0, 0.5), is allowed: its Kane energy 2|p|²/m is 1.82 eV, as a mean over polarisations (2.7 across c and 0.02 along c).", "The polarisations' onsets lie close together: their spread, from where one reaches 1 per μm to where all do, is 0.03 eV.", "Up to 12 eV, the mean ε₂, smoothed by 0.1 eV, has peaks of 3.8 at 4.9 eV, 6.5 at 6.4 eV and 6.2 at 8.8 eV.", "Spin–orbit coupling, which is left out, narrows the least direct gap by 0.72 eV, and may move the onsets by as much.", "The remaining notes are on the crystal's structure and ground state.", "Without spin–orbit coupling, a wide gap in r²SCAN of an oxide of Bi is typically within about 10% of the measured edge of absorption."]}, "run_times": {"this_property": ["HSE06 single point with band energies (12 atoms, 32 k-points, bands at 3 k-points): 11 s on 16 vCPUs (AMD EPYC).", "r²SCAN single point with independent-particle optics (12 atoms, 128 k-points, 96 bands, k·p interpolation between the k-points): 56 s on 4 vCPUs (Intel Xeon).", "r²SCAN single point with independent-particle optics (12 atoms, 128 k-points, 1 k-point for the optics, 31 empty bands): 26 s on 4 vCPUs (Intel Xeon).", "Together these used 8.4 vCPU-minutes."]}}